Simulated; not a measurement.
{"formula": "YF3", "space_group": "P6_3/m", "property": "point defect", "of": {"defect": "Ti on Y's site"}, "method": {"name": "HSE06 supercell at one k-point, with the atoms held where r²SCAN left them after a search in PBEsol, and corrected for its size", "program": "VASP 6.6.1, with our DFT code for the band gap and the permittivities, and pydefect 0.10.1 for the correction", "known_error": "Twelve levels of V to Ni in five semiconductors, none an oxide or halide, lay 0.2 eV too near the valence band on average and up to 0.75."}, "notes": ["Charges from +1 to −3 were calculated, in a supercell of 72 atoms whose images lie 10.2 Å apart. There, at one mean-value k-point, away from Γ, VASP relaxed 25 defect structures with PBEsol, and then, with r²SCAN, the best at each charge that the defect held. A relaxation stops, often at its first step in the second functional, once it is predicted to gain under 4 meV more in the first or 8 meV in the second, and that gain is counted. One that runs out of steps may have up to 50 meV left. The size correction (after Kumagai and Oba) uses a static permittivity of 6.4 to 9.0 by axis.", "VASP then ran HSE06 on five of the defect's structures and on the perfect cell, with the atoms held. Those are the states that were stable in r²SCAN or might become so, with any other spin that lay lowest in PBEsol but that neither of the two could hold, and the hybrid hasn't tested any other charge. The valence-band top is the perfect cell's highest level, moved by r²SCAN's step from its k-point to the true top, and the gap of 10.4 eV is HSE06's by our DFT code.", "Each charge's spin was chosen at a k-point that splits degenerate levels, and in PBEsol unless another came close there, so a higher one may be the true one. Only the nearest neighbours are listed, so longer bonds may be left out.", "The remaining notes are on the crystal's structure and ground state.", "The gap of a halide in r²SCAN is typically 25 to 35% too narrow, by our tests."], "caution": "Some of these results are doubtful; see the notes after them.", "values": {"host_band_gap_eV": 10.43, "stable_charges": [1, 0, -1, -3], "further_charges_may_be_stable": true, "transition_levels": [{"charges": "+1/0", "above_valence_band_eV": 4.26, "below_conduction_band_eV": 6.17}, {"charges": "0/-1", "above_valence_band_eV": 6.92, "below_conduction_band_eV": 3.51}, {"charges": "-1/-3", "above_valence_band_eV": 10.24, "below_conduction_band_eV": 0.19}]}, "structure": {"cell": {"a": 5.872, "c": 3.576}, "sites": [["Y", "2c", "1/3", "2/3", 0.25], ["F", "6h", 0.4053, 0.0855, 0.25]], "relaxed_in": "r²SCAN", "starting_structure": "a calculated one from the Open Quantum Materials Database"}, "ground_state": {"method": "r²SCAN", "program": "our DFT code", "energy_above_hull_meV_per_atom": 18, "magnetic_order": "none"}, "notes_on_the_results": {"notes": ["As the Fermi level rises through the gap, the defect's charge goes from +1 to 0, then −1, then −3. (+1/0) lies 4.26 eV above the valence-band top and 6.17 eV below the conduction-band bottom. (0/−1) lies 6.92 eV above the valence-band top and 3.51 eV below the conduction-band bottom. (−1/−3) lies 10.24 eV above the valence-band top and 0.19 eV below the conduction-band bottom. It takes more than one electron at once, but there the charge −2 lies 0.10 eV higher, so near that a negative U isn't shown.", "Counting from the valence-band top, the study from r²SCAN's energies, in the same gap, has (+1/0) at 4.83 eV; (0/−1) at 7.10 eV; (−1/−2) at 10.05 eV; (−2/−3) at 10.05 eV.", "At a charge of +1, it has 9 F at 2.04 to 2.14 Å, where Y had 9 F at 2.28 to 2.33 Å. At a charge of 0, with one unpaired electron and 97% of the atoms' spin on one Ti, it has 8 F at 2.05 to 2.29 Å, where Y had 9 F at 2.28 to 2.33 Å (of which 1 F is now 2.79 Å away), and lies 0.3 Å off the site. At a charge of −1, with two unpaired electrons and 98% of the atoms' spin on one Ti, it has 6 F at 2.09 to 2.26 Å, where Y had 9 F at 2.28 to 2.33 Å (of which 3 F are now 2.59 to 2.78 Å away), and lies 0.3 Å off the site. At a charge of −3, with two unpaired electrons and 89% of the atoms' spin on one Ti, it has 6 F at 2.16 to 2.54 Å, where Y had 9 F at 2.28 to 2.33 Å (of which 3 F are now 2.86 to 3.14 Å away), and lies 0.7 Å off the site, and one F atom has moved 0.9 Å off its site.", "Where Ti has a partly filled d or f shell, its levels are less sure, since its structures and spins come from semilocal functionals, and a hybrid too can misplace such a shell. That near the conduction-band bottom, and at so high a charge, (−1/−3) may not lie in the gap at all, given the error of the correction for the cell's size.", "In the study in r²SCAN, the last electron at a charge of −3 is bound hardly more deeply, if at all, than one that traps itself in the perfect crystal, which gains 0.99 eV with its self-interaction avoided. So it may belong or pass to the host, and that charge may not be stable. HSE06 often makes so wide a gap too narrow, by a few tenths of an eV or, in the widest, by over 2 eV, so levels may lie further from one edge or both than is given, and one just inside the true gap may be missed.", "The remaining notes are on the crystal's structure and ground state.", "The crystal lies 18 meV per atom above another structure of this formula, a measured one (COD 4124705) in space group Pnma."]}, "run_times": {"this_property": ["Our DFT code, r²SCAN single point (8 atoms, 112 k-points): 5 s on 4 vCPUs (AMD EPYC).", "Our DFT code, HSE06 single point with band energies (8 atoms, 96 k-points, bands at 1 k-point): 14 s on 16 vCPUs (AMD EPYC).", "Our DFT code, r²SCAN single point with band energies (8 atoms, 200 k-points, bands at 4 k-points): 6 s on 4 vCPUs (AMD EPYC).", "Our DFT code, r²SCAN DFPT Γ-point phonons, permittivity and Born charges with their ground state (8 atoms, 112 k-points, further k-points of its own for the field's response): 13 s on 16 vCPUs (AMD EPYC).", "pydefect, finite-size charge corrections, 30 runs: 2 to 4 s each on 4 vCPUs, summing to 78 s.", "Its runs, timed or not, include those on the perfect crystal, and the semilocal search for the defect's structures."]}}